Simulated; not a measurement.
{"formula": "Ca3SiH2", "space_group": "Cmcm", "property": "Bader charges", "method": {"name": "r²SCAN, with Bader's analysis of the density", "program": "our DFT code", "known_error": "In our tests on over 100 crystals, our DFT code's and VASP's mean charges of an element differed by 0.01 e in the median, and by about 0.3 e at most, in perchlorates, where our DFT code's match a calculation with all the electrons."}, "notes": ["A Bader charge is not an oxidation state: in a salt it's usually smaller, and in an alloy it also counts how the atoms share the space.", "Our own script averages the atoms' charges, and gives any maximum of the density on a bond between two like atoms of a non-metal or metalloid to those atoms."], "structure": {"cell": {"a": 8.691, "b": 11.344, "c": 4.932}, "sites": [["Ca", "4c", 0, 0.1115, 0.25], ["Ca", "8g", 0.1995, 0.3819, 0.25], ["Si", "4c", 0, 0.7029, 0.25], ["H", "8e", 0.1564, 0, 0]], "relaxed_in": "r²SCAN", "starting_structure": "a calculated one, made by putting other elements into a structure from the Materials Project or the Crystallography Open Database and relaxing it with the learned potential PET-OMat"}, "values": {"mean_charges_e": {"Ca": 1.38, "Si": -2.57, "H": -0.78}, "mean_basin_volumes_Å3": {"Ca": 15.3, "Si": 53.8, "H": 10.9}}, "ground_state": {"method": "r²SCAN", "program": "our DFT code", "energy_above_hull_meV_per_atom": 25, "magnetic_order": "none"}, "notes_on_the_results": {"notes": ["The remaining notes are on the crystal's structure and ground state.", "At its size, the gap in r²SCAN is typically 20 to 40% too narrow, by our tests, and can be under half the real one."]}, "run_times": {"this_property": ["Our DFT code, r²SCAN single point with Bader charges (12 atoms, 192 k-points): 13 s on 4 vCPUs (Intel Xeon)."]}}